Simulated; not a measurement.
{"material": "A free film of polar orthorhombic (Pca2₁) ZrO2 with (111) faces, 2 layers of cations thick, at its crystal's own lattice, bare", "series": ["A free film of polar orthorhombic (Pca2₁) ZrO2 with (111) faces, at its crystal's own lattice, bare. What changes is the thickness.", "A free film of a compound in the phase polar orthorhombic (Pca2₁) with (111) faces, 2 layers of cations thick, at its crystal's own lattice, bare. What changes is the compound.", "A free film of ZrO2 with faces that come from the fluorite cube's {111}, 2 layers of cations thick, at its crystal's own lattice, bare. What changes is the phase and its face.", "A free film of polar orthorhombic (Pca2₁) ZrO2 with (111) faces, 2 layers of cations thick, bare. What changes is the strain.", "A free film of polar orthorhombic (Pca2₁) ZrO2 with (111) faces, 2 layers of cations thick, at its crystal's own lattice. What changes is what cancels the polarisation's bound charge.", "A free film of polar orthorhombic (Pca2₁) ZrO2 with (111) faces, 2 layers of cations thick, at its crystal's own lattice, with both faces ended alike. What changes is the ending."], "method": "Plane-wave PAW DFT in VASP 6.6.1, with static nuclei and a 600 eV cutoff, on a neutral periodic film of Zr8O16 with 14 Å of vacuum and a dipole correction. It was cut from the crystal's r²SCAN+rVV10 structure (indexed on a cell of 5.273, 5.062 and 5.085 Å at 90.0°, 90.0° and 90.0°), with a face of 7.175 × 7.310 Å at 60.8°. Energies are on a 1×2 k-mesh that is shifted off Γ. Levels are on a 2×2 one with Γ, which can miss a band's edge, and so are HSE06's energies, as differences from r²SCAN+rVV10's. One-shot HSE06 is HSE06's energy and levels on r²SCAN+rVV10's orbitals, without self-consistency. There is no vibrational energy, substrate or electrode. The learned potential PET-MAD, with an electrostatic term of ours, relaxed 534 arrangements of a face on 1 cut between the layers of cations, with the inside held, and then 19 whole films. It also relaxed 1 start made from the forms that like films take at another thickness or strain, in a smaller cell or in a like compound. With steps from PET-MAD, r²SCAN+rVV10 relaxed 2 structures, and this is the lowest that keeps the phase. The others ended +0.04 eV from it. No larger cell was searched, and no other phase unless this film or a like one fell into it. Every atom was free, with no symmetry. The other functionals' values are single points on that structure and on its crystal's. By our own marks, a film keeps its phase if at most a twentieth of its middle layers' bonds break, as few are new, and as vectors they lie within 0.35 Å of the crystal's on average. A bond that moves by over 1.2 Å counts as broken.", "known_errors": ["r²SCAN+rVV10's bare surface energies, as means over Wulff shapes, against 17 measured on oxides, nearly all by calorimetry on powders: 28% off on average (our mark is 25%), and 7 are too large in size; the changes between them are 79% off (mark 50%), and 37 of 49 go the right way. This missed our marks. The measurements disagree too: monoclinic ZrO2 has 3.45 J/m² by its heat of solution (Radha et al., 2009), and 1.93 by that of adsorbing water (Drazin and Castro, 2015).", "r²SCAN+rVV10's shifts of the outer atoms, against 18 from diffraction on TiO2, Al2O3, MgO and ZnO: 64% off on average (our mark is 40%), and 12 are too large in size; 16 of 18 have the right sign. This missed our marks.", "The crystals' ionisation energies in HSE06, one-shot or self-consistent, against 9 from photoemission on oxides and GaN: 7% off on average (our mark is 10%), and 3 are too large in size; the changes between them are 71% off (mark 50%), and 24 of 27 go the right way. This missed our marks.", "A search with twice the effort, from another seed, found a lower form, by over 0.02 J/m², in 0 of 40 bare films that keep their phase. The largest gain was 0.00 J/m², or 0% of their mean surface energy.", "The records give the forms so found, but a film with no such start may have missed as much.", "In PBEsol, Quantum ESPRESSO's energies for each area differ from VASP's by 1.1% on average, in 82 of our bare films.", "On average over the 319 of our bare ZrO2 films that had both, one-shot HSE06 differs from self-consistent HSE06 by 0.2% in the energy for each area, +0.05 eV (+0.6%) in the ionisation energy and +0.12 eV (+2.4%) in the gap."], "doubts": ["Some of these results are doubtful; see the notes after them."], "thickness_at_the_crystal's_density_nm": 0.59, "r²SCAN+rVV10_phase": "Of the 31 bonds that its middle has as cut, it has broken 0, and it has made 1 new. As vectors they lie 0.32 Å from the crystal's. The coordination there is 5.6. So it keeps its phase.", "energies": {"about": "The film's energy over that of its crystal, for the area of its two faces, so it's their mean.", "excess_energy_J_per_m2": {"r²SCAN+rVV10": 1.452, "r²SCAN": 1.23, "PBEsol": 1.171, "LDA": 1.409, "one-shot HSE06": 1.132, "HSE06": 1.131, "spread_as_percent_of_the_main_value": 22}, "the_compound's_usual_phase": "monoclinic (P2₁/c)", "the_film's_energy_over_that_phase's_crystal_meV_per_cation": {"r²SCAN+rVV10": 1071.8, "r²SCAN": 928.3, "PBEsol": 888.2, "LDA": 1045.9, "one-shot HSE06": 870.5, "HSE06": 870.0}, "its_own_crystal's_part_of_that_meV_per_cation": {"r²SCAN+rVV10": 34.8, "r²SCAN": 50.0, "PBEsol": 52.3, "LDA": 40.1, "one-shot HSE06": 62.4, "HSE06": 62.7}}, "r²SCAN+rVV10_stress": {"about": "The film's stress beyond its crystal's, as the mean of its two faces. It's positive where a face would shrink, and x is along the cell's first axis.", "excess_stress_N_per_m": {"xx": 3.21, "yy": 2.94, "xy": -0.26}}, "r²SCAN+rVV10_polarisation": {"the_crystal's_bound_charge_by_formal_charges": "0.91 e on each face of the cell (32 μC/cm²), positive on the bottom", "cations'_mean_shift_against_the_anions_along_x_y_and_the_normal_A": {"in_the_crystal": [0.205, -0.115, -0.169], "in_the_film's_middle": [0.182, -0.018, -0.006]}, "about_that_shift": "The film's is only rough, and can be about 0.1 Å off. It's taken from the anions that are bonded to its middle cations, so it weighs them unevenly and takes in the next layers too."}, "levels_eV": {"the_top's_vacuum_over_the_bottom's": {"r²SCAN+rVV10": 0.35, "r²SCAN": 0.35, "PBEsol": 0.32, "LDA": 0.33, "HSE06": 0.38}, "about_the_edges": "Against the vacuum beside each face. The film's own edges are its last filled and first empty levels, wherever in the film they lie. The crystal's edges are those of the bulk, placed by the mean potential at the middle layers' cations, so they leave out surface states and confinement.", "the_film's_own_edges": {"r²SCAN+rVV10": {"top": {"ionisation_energy": 7.27, "electron_affinity": 3.11}, "bottom": {"ionisation_energy": 6.92, "electron_affinity": 2.76}, "gap": 4.16}, "one-shot HSE06": {"top": {"ionisation_energy": 8.02, "electron_affinity": 2.66}, "bottom": {"ionisation_energy": 7.66, "electron_affinity": 2.3}, "gap": 5.36}, "HSE06": {"top": {"ionisation_energy": 7.98, "electron_affinity": 2.74}, "bottom": {"ionisation_energy": 7.6, "electron_affinity": 2.36}, "gap": 5.24}}, "the_crystal's_edges": {"r²SCAN+rVV10": {"top": {"ionisation_energy": 7.43, "electron_affinity": 3.04}, "bottom": {"ionisation_energy": 7.07, "electron_affinity": 2.69}, "gap": 4.39}, "one-shot HSE06": {"top": {"ionisation_energy": 8.18, "electron_affinity": 2.58}, "bottom": {"ionisation_energy": 7.83, "electron_affinity": 2.22}, "gap": 5.6}, "HSE06": {"top": {"ionisation_energy": 8.18, "electron_affinity": 2.68}, "bottom": {"ionisation_energy": 7.79, "electron_affinity": 2.29}, "gap": 5.5}}}, "r²SCAN+rVV10_structure": {"about": "Coordinations are Hoppe's effective ones, with their weighted bond lengths. An anion's charge is Bader's, with its hydrogens'. A face's anions are those down to 1.2 Å under its outer layer of cations.", "space_group_within_0.05_A": "P1", "its_cut_leaves_two_like_faces": false, "the_crystal": {"coordination": 6.8, "bond_A": 2.148, "bader_charge_e": 2.68, "anions": ["4 O on 3 cations at 2.12 Å, -1.33 e", "4 O on 4 cations at 2.19 Å, -1.35 e"]}, "layers_of_cations_from_the_top": {"coordination": [5.7, 5.5], "bond_A": [2.115, 2.116], "bader_charge_e": [2.64, 2.64]}, "spacings_between_them_A": [2.936], "their_changes_from_the_crystal's_percent": [-1.0], "each_face's_anions_and_any_foreign_ones_inside": {"top": ["2 O on 2 cations at 1.99 Å, -1.24 e", "4 O on 3 cations at 2.13 Å, -1.33 e", "2 O on 4 cations at 2.21 Å, -1.34 e"], "bottom": ["2 O on 2 cations at 2.01 Å, -1.27 e", "3 O on 3 cations at 2.17 Å, -1.34 e", "3 O on 4 cations at 2.23 Å, -1.35 e"]}, "cell_A": [[7.175, 0.0, 0.0], [3.572, 6.378, 0.0], [0.0, 0.0, 19.2]], "fractional_positions": {"O": "0.2275 0.3140 0.6359; 0.7229 0.0086 0.6239; 0.2901 0.9059 0.6138; 0.7708 0.3836 0.6051; 0.1192 0.7003 0.5757; 0.6458 0.7389 0.5433; 0.4767 0.3241 0.5315; 0.1126 0.2077 0.5213; 0.8806 0.0157 0.4788; 0.9824 0.5692 0.4689; 0.4218 0.6362 0.4618; 0.4713 0.0488 0.4493; 0.7889 0.3944 0.4017; 0.2919 0.4118 0.3809; 0.1686 0.9778 0.3744; 0.8263 0.8127 0.3641", "Zr": "0.9600 0.0338 0.5807; 0.4463 0.0741 0.5790; 0.9852 0.4974 0.5761; 0.4537 0.6034 0.5721; 0.5774 0.2851 0.4343; 0.6709 0.7208 0.4333; 0.1357 0.2424 0.4174; 0.0904 0.7658 0.4113"}}, "notes_on_the_results": {"doubts": ["By formal charges, the crystal's polarisation and any moved ions leave over 11 μC/cm² on each face. So its energy and stress include those of the field and the changed polarisation throughout it, and aren't its faces' own.", "Its polar shift is only rough, and can be off by up to 40% of the crystal's. It's taken from its middle cations' bonded anions alone, as the film is too thin or too rearranged for their whole cages."]}, "run_times": ["a crystal's r²SCAN+rVV10 relaxation in VASP, with steps from PET-MAD, 10 runs (12 to 24 atoms): 274 to 1,537 s each on 16 vCPUs (AMD EPYC, Intel Xeon).", "a search of the faces with the learned potential PET-MAD, 2 runs (24 atoms): 145 to 217 s each on 16 vCPUs (Intel Xeon).", "a film's r²SCAN+rVV10 relaxation in VASP, with steps from PET-MAD, 2 runs (24 atoms): 394 to 417 s each on 8 vCPUs (AMD EPYC).", "relaxations with the learned potential PET-MAD (24 atoms): 39 s on 8 vCPUs (AMD EPYC).", "a film's single points in VASP, in r²SCAN+rVV10, r²SCAN, PBEsol and the LDA, with Bader's charges by critic2 (24 atoms): 487 s on 8 vCPUs (AMD EPYC).", "a film's one-shot HSE06 single point in VASP, after one in r²SCAN+rVV10 (24 atoms): 232 s on 16 vCPUs (AMD EPYC).", "a film's HSE06 single point in VASP, after one in r²SCAN+rVV10 (24 atoms): 1,560 s on 16 vCPUs (AMD EPYC).", "a crystal's single points in VASP, in r²SCAN+rVV10, r²SCAN, PBEsol and the LDA, with Bader's charges by critic2 (12 atoms): 209 s on 8 vCPUs (Intel Xeon).", "a crystal's one-shot HSE06 single point in VASP, after one in r²SCAN+rVV10, 3 runs (12 atoms): 171 to 297 s each on 8 vCPUs (AMD EPYC).", "a crystal's HSE06 single point in VASP, after one in r²SCAN+rVV10, 3 runs (12 atoms): 880 to 1,197 s each on 32 vCPUs (AMD EPYC, Intel Xeon).", "a crystal's single points in VASP, in r²SCAN+rVV10, r²SCAN, PBEsol and the LDA, with Bader's charges by critic2, 2 runs (12 atoms): 179 to 240 s each on 16 vCPUs (AMD EPYC).", "a crystal's r²SCAN+rVV10 relaxation in VASP, with steps from PET-MAD, 2 runs (12 atoms): 330 to 446 s each on 8 vCPUs (Intel Xeon)."]}